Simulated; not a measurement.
{"formula": "CsReO2Cl4", "space_group": "P2_1/c", "property": "elastic stiffness", "method": {"name": "r²SCAN, from the stresses under strains of about 1% with the atoms relaxed, at 0 K", "program": "dft", "known_error": "In our tests of r²SCAN on semiconductors and insulators without moments, the bulk modulus was typically 6% from the measured one (167 crystals), and the shear modulus 4%, mostly too high (57)."}, "notes": ["The constants are the independent ones, in Voigt's notation, with x along a and y in the plane of a and b.", "The first three moduli are a polycrystal's, as Hill's means of Reuss's and Voigt's bounds, and they give the sound speeds and the Debye temperature. The hydrostatic bulk modulus is a single crystal's, in the limit of zero pressure. The minimum conductivity is Cahill's estimate of what vibrations alone would carry in the same solid fully disordered, at high temperature, and isn't the crystal's.", "An elastically stable crystal can still have unstable vibrations.", "The values leave out spin–orbit coupling.", "The remaining notes are on the crystal's structure and ground state.", "The gap of a halide in r²SCAN is typically 25 to 35% too narrow, by our tests."], "caution": "The crystal's structure or ground state is in some doubt; see the notes after the results.", "structure": {"cell": {"a": 6.742, "b": 10.519, "c": 11.924, "beta": 90.5}, "sites": [["Cs", "4e", 0.1854, 0.1132, 0.1501], ["Re", "4e", 0.3169, 0.6898, 0.053], ["O", "4e", 0.2749, 0.5704, 0.145], ["O", "4e", 0.4659, 0.1497, 0.5079], ["Cl", "4e", 0.0013, 0.7108, 0.6184], ["Cl", "4e", 0.1201, 0.6049, 0.9122], ["Cl", "4e", 0.3153, 0.6145, 0.4347], ["Cl", "4e", 0.4676, 0.6802, 0.6864]], "relaxed_in": "r²SCAN", "starting_structure": "a measured one from the Crystallography Open Database"}, "values": {"bulk_modulus_GPa": 8.8, "shear_modulus_GPa": 4.1, "young_modulus_GPa": 10.6, "poisson_ratio": 0.3, "elastically_stable": true, "elastic_constants_GPa": {"C11": 14.9, "C12": 7.6, "C13": 5.9, "C22": 12.8, "C23": 6.0, "C33": 15.4, "C44": 4.4, "C55": 3.4, "C66": 5.5, "C15": -1.3, "C25": -1.7, "C35": -1.1, "C46": -0.4}, "density_g_per_cm3": 3.87, "hydrostatic_bulk_modulus_GPa": 8.5, "bulk_modulus_bounds_GPa": [8.5, 9.1], "shear_modulus_bounds_GPa": [3.9, 4.2], "universal_anisotropy_index": 0.45, "bulk_over_shear_modulus": 2.15, "young_moduli_along_x_y_z_GPa": [9.9, 8.0, 12.0], "linear_compressibilities_along_x_y_z_per_TPa": [32.0, 48.0, 37.4], "longitudinal_sound_speed_km_per_s": 1.92, "transverse_sound_speed_km_per_s": 1.03, "mean_sound_speed_km_per_s": 1.15, "debye_temperature_K": 115, "minimum_lattice_thermal_conductivity_W_per_m_K": 0.25}, "ground_state": {"method": "r²SCAN", "program": "dft", "energy_above_hull_meV_per_atom": 0, "magnetic_order": "none"}, "notes_on_the_results": {"notes": ["The remaining notes are on the crystal's structure and ground state.", "Its volume ends 6% larger than in the measured structure from which it began, which is beyond the usual error."]}, "run_times": {"this_property": ["r²SCAN relaxation in a fixed cell for the elastic constants, 9 runs (32 atoms, 24 k-points): from 28 s to 64 s (both of those: 7 steps) on 16 vCPUs (AMD EPYC), summing to 6.3 min."]}}